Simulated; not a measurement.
{"formula": "Cu2HfTe2Se", "space_group": "C2/m", "property": "point defect", "of": {"defect": "F on Se's site"}, "method": {"name": "HSE06 supercell at one k-point, with the atoms held where r²SCAN left them after a search in PBEsol, and corrected for its size", "program": "VASP 6.6.1, with our DFT code for the band gap and the permittivities, our DFT code for the step to the valence-band top, and pydefect 0.10.1 for the correction", "known_error": "Twenty donors' levels were 0.13 eV from measured ones on average, but the eight deeper than 0.1 eV were 0.3 off and the worst 1.2. Any check of this hybrid's levels against measurement, here or in the notes, used r²SCAN's step from the supercell's highest filled level to the valence-band top. None was repeated with the hybrid's own step, which is used here. That step is calculated in our DFT code, and is taken to be the same in VASP."}, "notes": ["Charges from +1 to −3 were calculated, in a supercell of 48 atoms whose images lie 10.8 Å apart. There, at one mean-value k-point, away from Γ, VASP relaxed 18 defect structures with PBEsol, and then, with r²SCAN, the best at each charge that the defect held. A relaxation stops, often at its first step in the second functional, once it is predicted to gain under 4 meV more in the first or 8 meV in the second, and that gain is counted. One that runs out of steps may have up to 50 meV left. The size correction (after Kumagai and Oba) uses a static permittivity of 11 to 20 by axis.", "Only the nearest neighbours are listed, so longer bonds may be left out.", "The remaining notes are on the crystal's structure and ground state.", "r²SCAN puts Cu's and Ag's filled d levels too high, so such a compound's gap is typically 0.6 to 1.1 eV too narrow, and can close."], "caution": "Some of these results are doubtful; see the notes after them.", "values": {"host_band_gap_eV": 0.89, "stable_charges": [1, -1], "further_charges_may_be_stable": true, "transition_levels": [{"charges": "+1/-1", "above_valence_band_eV": 0.78, "below_conduction_band_eV": 0.1}]}, "structure": {"cell": {"a": 19.885, "b": 4.021, "c": 7.238, "beta": 98.39}, "sites": [["Cu", "4i", 0.0451, 0, 0.1569], ["Cu", "4i", 0.287, 0, 0.5761], ["Hf", "4i", 0.3579, 0, 0.9488], ["Te", "4i", 0.2498, 0, 0.2166], ["Te", "4i", 0.419, 0, 0.6294], ["Se", "4i", 0.083, 0, 0.854]], "relaxed_in": "r²SCAN", "starting_structure": "a calculated one from the Open Quantum Materials Database"}, "ground_state": {"method": "r²SCAN", "program": "our DFT code", "energy_above_hull_meV_per_atom": 14, "magnetic_order": "none"}, "notes_on_the_results": {"notes": ["VASP then ran HSE06 on four of the defect's structures and on the perfect cell, with the atoms held. Those are the states that were stable in r²SCAN or might become so, and the hybrid hasn't tested any other charge. The valence-band top is the perfect cell's highest level, moved by HSE06's own step from its k-point to the true top, and the gap of 0.9 eV is HSE06's by our DFT code. These values leave out spin–orbit coupling, which narrows the ground state's gap by 0.09 eV. The step from the perfect cell's highest filled level to the valence-band top is 0.38 eV, by two HSE06 runs in our DFT code on r²SCAN's structures: the perfect supercell at its one k-point, and the crystal's own cell on a k-mesh. Having only one k-point shifts that level, usually downwards through the exact exchange, and counting the step from it cancels that error.", "As the Fermi level rises through the gap, the defect's charge goes from +1 to −1. (+1/−1) lies 0.78 eV above the valence-band top and 0.10 eV below the conduction-band bottom. It takes more than one electron at once, but there the charge 0 lies 0.04 eV higher by a hydrogen-like estimate, so near that a negative U isn't shown.", "Counting from the valence-band top, the study from r²SCAN's energies, in the same gap, has (+1/−1) at 0.69 eV.", "At a charge of +1, it has 2 Hf at 2.14 Å, where Se had 2 Cu at 2.42 to 2.54 Å and 2 Hf at 2.64 Å (of which 2 Cu are now 2.81 to 3.53 Å away), and lies 0.8 Å off the site. At a charge of −1, it has 2 Hf at 2.13 Å, where Se had 2 Cu at 2.42 to 2.54 Å and 2 Hf at 2.64 Å (of which 2 Cu are now 3.02 to 3.49 Å away), and lies 1.0 Å off the site.", "The level (+1/−1) lies so near the conduction-band bottom that the charge −1 may not be stable."]}, "run_times": {"this_property": ["Our DFT code, r²SCAN single point (12 atoms, 36 k-points): 14 s on 4 vCPUs (AMD EPYC).", "Our DFT code, HSE06 single point with band energies (12 atoms, 64 k-points, bands at 4 k-points): 6.8 min on 16 vCPUs (AMD EPYC).", "Our DFT code, HSE06 single point (12 atoms, 64 k-points): 3.2 min on 16 vCPUs (AMD EPYC).", "Our DFT code, r²SCAN single point with band energies (12 atoms, 80 k-points, bands at 4 k-points): 19 s on 4 vCPUs (AMD EPYC).", "Our DFT code, r²SCAN DFPT Γ-point phonons, permittivity and Born charges with their ground state (12 atoms, 135 k-points, 375-point k-mesh for the density and further k-points of its own for the field's response): 5.8 min on 16 vCPUs (AMD EPYC).", "pydefect, finite-size charge corrections, 22 runs: 2 to 3 s each on 4 vCPUs, summing to 50 s.", "Our DFT code, HSE06 single point of the perfect supercell for the step to the valence-band top (48 atoms, 1 k-point): 35 s on 16 vCPUs (Intel Xeon).", "Our DFT code, HSE06 single point with band edges for the step to the valence-band top (12 atoms, 84 k-points): 2.1 min on 16 vCPUs (Intel Xeon).", "Its runs, timed or not, include those on the perfect crystal, and the semilocal search for the defect's structures."]}}